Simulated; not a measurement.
{"formula": "La2Ni3ZnGa4", "space_group": "P-4m2", "property": "Bader charges", "method": {"name": "r²SCAN, with Bader's analysis of the density", "program": "our DFT code", "known_error": "In our tests on over 100 crystals, our DFT code's and VASP's mean charges of an element differed by 0.01 e in the median, and by about 0.3 e at most, in perchlorates, where our DFT code's match a calculation with all the electrons."}, "notes": ["Sites are numbered by element in the order of the structure's list, and are given only where an element's atoms differ by 0.05 e or more.", "A Bader charge is not an oxidation state: in a salt it's usually smaller, and in an alloy it also counts how the atoms share the space.", "Our own script averages the atoms' charges, and gives any maximum of the density on a bond between two like atoms of a non-metal or metalloid to those atoms.", "Electrons between the atoms, as in an electride, count as an atom's unless the density has a maximum there."], "structure": {"cell": {"a": 4.232, "c": 9.983}, "sites": [["La", "2g", 0, 0.5, 0.2531], ["Ni", "1a", 0, 0, 0], ["Ni", "2g", 0, 0.5, 0.6239], ["Zn", "1b", 0.5, 0.5, 0], ["Ga", "1c", 0.5, 0.5, 0.5], ["Ga", "1d", 0, 0, 0.5], ["Ga", "2g", 0, 0.5, 0.8664]], "relaxed_in": "r²SCAN", "starting_structure": "a calculated one from the Alexandria database"}, "values": {"mean_charges_e": {"La": 1.52, "Ni": -0.65, "Zn": -0.19, "Ga": -0.22}, "charges_of_unlike_sites_e": {"Ni1": -0.51, "Ni2": -0.72, "Ga1": -0.1, "Ga2": -0.1, "Ga3": -0.35}, "mean_basin_volumes_Å3": {"La": 21.4, "Ni": 16.7, "Zn": 16.2, "Ga": 17.4}}, "ground_state": {"method": "r²SCAN", "program": "our DFT code", "energy_above_hull_meV_per_atom": 35, "magnetic_order": "none"}, "run_times": {"this_property": ["Our DFT code, r²SCAN single point with Bader charges (10 atoms, 486 k-points): 48 s on 4 vCPUs (AMD EPYC)."]}}